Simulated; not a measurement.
{"formula": "C4H12AlF5N10", "space_group": "Fdd2", "property": "effective masses", "method": {"name": "r²SCAN+rVV10 without spin–orbit coupling or phonons, as the bare bands' conductivity masses, averaged over each edge's carriers at 300 K", "program": "The DFT code and BoltzTraP2 26.3.1"}, "notes": ["A carrier's mass is the harmonic mean over directions.", "The distance to the next band is the least at one k-point, among the states within 0.1 eV of the edge.", "Coordinates of k are in the reciprocal axes of the conventional cell.", "The remaining notes are on the crystal's structure and ground state.", "The gap in r²SCAN+rVV10 is typically 20 to 30% too narrow, by our tests."], "caution": "Some of these results are doubtful; see the notes after them.", "values": {"electron_mass_mₑ": 7.8, "electron_masses_by_direction_mₑ": {"along c": 3.9, "along a": 16, "along b": 17}, "electron_density_of_states_mass_mₑ": 8.1, "effective_density_of_conduction_states_at_300_K_per_cm3": 5.8e+20, "conduction_bottom_at": "Γ", "distance_to_the_next_conduction_band_eV": 0.0, "hole_mass_mₑ": 8.1, "hole_masses_by_direction_mₑ": {"along c": 4.5, "along a": 8.7, "along b": 29}, "hole_density_of_states_mass_mₑ": 7.9, "effective_density_of_valence_states_at_300_K_per_cm3": 5.6e+20, "valence_top_at": "zone-boundary point k = (0.5, 0.5, 0.5)", "distance_to_the_next_valence_band_eV": 0.0}, "structure": {"cell": {"a": 20.554, "b": 29.51, "c": 3.637}, "sites": [["Al", "8a", 0, 0, -0.0203], ["C", "16b", 0.0628, 0.1878, 0.7825], ["C", "16b", 0.0971, 0.1246, 0.5306], ["N", "16b", 0.0151, 0.1589, 0.8264], ["N", "16b", 0.0369, 0.1196, 0.6592], ["N", "16b", 0.0611, 0.2323, 0.8793], ["N", "16b", 0.1145, 0.168, 0.6044], ["N", "16b", 0.1174, 0.3436, 0.6128], ["H", "16b", 0.0133, 0.0901, 0.7254], ["H", "16b", 0.0252, 0.2388, 1.0636], ["H", "16b", 0.0701, 0.3489, 0.5383], ["H", "16b", 0.1045, 0.2465, 0.9572], ["H", "16b", 0.0943, 0.4332, 0.746], ["H", "16b", 0.1109, 0.0647, 0.267], ["F", "8a", 0, 0, 0.479], ["F", "16b", 0.0335, 0.4436, 0.4784], ["F", "16b", 0.0806, 0.0226, 0.9764]], "relaxed_in": "r²SCAN+rVV10", "starting_structure": "a measured one from the Crystallography Open Database"}, "ground_state": {"method": "r²SCAN+rVV10", "program": "dft", "energy_above_hull_meV_per_atom": 85, "magnetic_order": "none"}, "notes_on_the_results": {"on_the_method": {"known_error": "We have no test on bands as narrow as its electrons' and holes', whose masses depend strongly on the functional, and whose real carriers often hop as small polarons."}}, "run_times": {"this_property": ["r²SCAN+rVV10 single point with band energies, 6 runs (64 atoms, 40 k-points): from 21 s (bands at 2 k-points) to 2.4 min (bands at 320 k-points) on 16 vCPUs (AMD EPYC), summing to 9.1 min.", "BoltzTraP2, band interpolation and Boltzmann transport (64 atoms, 11 bands, 300 irreducible k-points): 4 s on 4 vCPUs (AMD EPYC).", "Together these used 2.4 vCPU-hours."]}}